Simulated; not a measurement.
{"material": "amorphous As₃₄Ag₂₁Se₂₃S₂₂", "family": "selector and phase-change alloys", "design": {"base": "As", "second": "S", "second_percent": 22, "third": "Ag", "third_percent": 21, "fourth": "Se", "fourth_percent": 23}, "nominal_atomic_percent": {"Ag": 21.0, "As": 34.0, "S": 22.0, "Se": 23.0}, "method": "One cell of this glass, which learned potentials quenched from the melt and DFT then relaxed. One cell's values scatter about the glass's. The melts were cooled under a load, which was chosen to bring six trial glasses near their measured densities. So fast a quench leaves more disorder than a real glass has, and the composition may really crystallise or unmix. VASP then calculated the cells in r²SCAN+rVV10 at one k-point, without spin. A cell counts as relaxed if no force is over 0.15 eV/Å. A learned potential proposes how the ions follow a strain or a field, and directions in which it slides are pinned. That can leave one cell's modulus a fifth too high. The moduli are Voigt's averages, an upper bound. Neighbours are counted within 0.4 Å of the sum of their covalent radii but not across four-membered rings, and their means are over the atoms. The mean bond length averages each kind of bond's median. The formation energy is from the elements' crystals and molecules, whose runs had their own cutoff and k-meshes, with no correction. The electrons' responses are plain r²SCAN's. The spectrum is of independent electrons on a finer mesh, with the empty bands raised by HSE06's shift. Tauc's line is fitted where α is 100,000 to 400,000 per cm. The index is at 1550 nm, from that spectrum alone. The index leaves out the defects' absorption, below the Tauc gap or under 0.25 eV in r²SCAN. A nearly gapless cell's index can be a fifth from the others'.", "check_against_measurements": {"summary": "Against measurements on chalcogenide films and glasses, this method's mean error, and its root-mean-square error in a change, were: density 3% low and 4% (32 cases, and 1 with no value); Young's modulus 14% low and 20% (32 cases); index 7% high and 11% (18 cases); dielectric constant κ 4% high and 24% (8 cases, and 2 with no value); Tauc gap 22% low and 29% (27 cases). Over amorphous materials of all sorts, they were 1% high and 2% for 50 bond lengths, and 1% high and 13% for 53 coordination numbers. Between like materials the Tauc gap did no better than predicting no change. There were too few cases to judge dielectric constant κ. No formation energy or thermal conductivity was compared.", "properties": {"density": {"bar": "met", "least_change_taken_as_resolved": "10%"}, "Young's modulus": {"bar": "missed, with an error in a change of 20%, against a bar of 13% and 44% for predicting no change", "least_change_taken_as_resolved": "22%"}, "refractive index": {"bar": "missed, with an error in a change of 11%, against a bar of 3.5% and 22% for predicting no change", "least_change_taken_as_resolved": "13%"}, "mean bond length": {"bar": "missed, with an error in a change of 2.7% among films, against a bar of 2% and 22% for predicting no change", "least_change_taken_as_resolved": "4%"}, "mean coordination number": {"bar": "missed, with an error in a change of 13% (15% among films), against a bar of 10% and 69% for predicting no change", "least_change_taken_as_resolved": "17%"}}, "failed": {"Tauc gap, between like materials": "an error in a change of 29%, against a bar of 9% and 24% for predicting no change"}}, "atoms_in_the_cell": {"Ag": 21, "As": 35, "S": 22, "Se": 23}, "density_g_per_cm3": 5.232, "youngs_modulus_gpa": 31.24, "mean_coordination": 3.505, "mean_bond_length_angstrom": 2.548, "formation_energy_ev_per_atom": -0.03, "refractive_index": 4.056, "bulk_modulus_gpa": 32.714, "shear_modulus_gpa": 11.649, "hse06_gap_between_levels_at_gamma_ev": 0.456, "failures": ["It gave no response to a field. Its gap in r²SCAN is under 0.25 eV, which is too narrow for a finite field."], "structure_from_the_learned_potential": {"cubic_cell_side_angstrom": 13.245, "positions_angstrom": {"Ag": [[8.808, 5.212, 12.105], [5.765, 0.874, 5.433], [1.77, 9.438, 0.284], [9.096, 10.651, 1.048], [6.381, 4.723, 2.546], [3.731, 3.688, 11.754], [2.37, 12.4, 7.328], [11.117, 3.944, 6.413], [0.957, 5.948, 11.125], [4.383, 11.931, 2.772], [11.475, 0.331, 3.646], [9.287, 5.981, 7.469], [4.576, 10.26, 12.037], [4.818, 11.46, 8.64], [8.718, 3.064, 3.581], [13.064, 10.885, 11.913], [10.918, 4.007, 0.438], [5.34, 1.698, 9.375], [11.705, 7.491, 8.284], [12.773, 12.023, 8.259], [4.347, 12.984, 0.007]], "As": [[0.818, 11.238, 3.685], [12.504, 9.747, 2.423], [9.819, 0.859, 9.114], [1.564, 4.126, 2.697], [6.234, 7.117, 10.154], [9.827, 8.517, 10.37], [6.897, 7.496, 5.169], [11.733, 3.76, 9.629], [1.921, 3.871, 7.967], [10.683, 10.445, 3.957], [6.73, 8.79, 3.033], [2.334, 9.328, 4.346], [8.005, 0.584, 3.198], [4.465, 7.988, 2.215], [12.21, 1.627, 12.902], [2.092, 8.973, 9.972], [6.045, 0.861, 1.68], [4.748, 4.241, 5.912], [13.066, 8.93, 6.47], [12.451, 11.147, 5.585], [0.06, 0.272, 1.521], [9.632, 10.986, 10.799], [9.629, 1.778, 6.726], [5.484, 6.525, 0.406], [7.222, 11.419, 10.542], [7.577, 0.638, 10.158], [12.767, 3.656, 4.213], [6.9, 3.678, 8.537], [1.621, 0.446, 10.857], [7.349, 10.672, 6.006], [2.065, 9.908, 6.753], [2.601, 1.699, 4.513], [6.754, 2.512, 13.138], [0.074, 6.867, 1.594], [11.137, 6.622, 4.191]], "S": [[8.318, 8.346, 1.681], [8.421, 1.357, 12.11], [3.825, 1.162, 11.219], [10.045, 8.514, 4.898], [4.151, 4.805, 0.752], [7.615, 2.587, 6.165], [3.929, 9.962, 1.277], [8.177, 3.869, 1.005], [6.411, 12.366, 7.108], [5.659, 9.157, 6.202], [0.486, 4.722, 0.844], [5.923, 5.42, 7.465], [2.855, 8.212, 7.968], [5.324, 6.185, 4.266], [3.304, 12.878, 4.853], [3.068, 11.026, 10.191], [11.039, 6.644, 1.908], [11.716, 11.016, 0.787], [9.809, 13.186, 5.554], [12.573, 5.15, 8.052], [0.676, 7.82, 4.667], [11.299, 2.843, 2.772]], "Se": [[4.424, 7.586, 11.683], [0.016, 7.854, 12.675], [9.636, 13.169, 1.68], [0.221, 1.553, 5.243], [6.78, 11.457, 12.847], [6.933, 11.239, 3.551], [2.889, 5.187, 9.692], [5.21, 2.392, 3.304], [11.784, 13.232, 11.33], [2.013, 1.832, 2.002], [7.943, 7.806, 11.739], [0.941, 2.55, 11.853], [2.574, 5.248, 6.033], [10.03, 11.762, 8.504], [1.74, 12.256, 0.382], [9.185, 8.483, 8.099], [11.523, 5.331, 11.401], [9.245, 4.244, 9.436], [0.977, 0.915, 8.556], [13.063, 9.697, 9.57], [9.28, 5.301, 4.88], [3.851, 2.315, 7.36], [6.303, 4.772, 10.792]]}}, "structure_relaxed_by_dft": {"cubic_cell_side_angstrom": 13.298, "positions_angstrom": {"Ag": [[8.861, 5.055, 11.543], [5.849, 0.739, 5.46], [1.743, 9.404, 0.199], [8.995, 10.71, 1.11], [6.356, 4.764, 2.408], [3.843, 3.706, 11.743], [2.413, 12.599, 7.273], [11.173, 3.872, 6.504], [0.931, 5.891, 11.272], [4.53, 12.091, 2.684], [11.576, 0.277, 3.486], [9.359, 5.956, 7.575], [4.504, 10.449, 12.333], [4.73, 11.493, 8.672], [8.709, 3.156, 3.361], [12.996, 11.013, 12.127], [10.855, 3.921, 0.511], [5.398, 1.707, 9.352], [11.913, 7.609, 8.432], [12.653, 12.152, 8.301], [4.078, 13.254, 0.082]], "As": [[0.797, 11.334, 3.795], [12.596, 9.7, 2.487], [9.849, 0.736, 9.081], [1.619, 4.25, 2.744], [6.274, 7.151, 10.211], [9.938, 8.506, 10.467], [6.895, 7.485, 5.219], [11.984, 3.84, 9.774], [2.017, 3.937, 8.096], [10.788, 10.389, 4.016], [6.626, 8.789, 3.054], [2.413, 9.488, 4.518], [8.082, 0.608, 3.039], [4.296, 8.008, 2.218], [12.352, 1.855, 12.926], [2.076, 9.133, 10.169], [6.047, 0.883, 1.583], [4.782, 4.288, 5.848], [13.173, 8.94, 6.516], [12.483, 11.159, 5.682], [0.185, 0.587, 1.524], [9.691, 10.984, 10.82], [9.727, 1.602, 6.691], [5.459, 6.663, 0.373], [7.247, 11.351, 10.663], [7.573, 0.538, 10.152], [12.854, 3.642, 4.337], [7.048, 3.452, 8.297], [1.548, 0.527, 10.828], [7.341, 10.637, 6.064], [2.032, 10.048, 6.931], [2.739, 1.719, 4.61], [6.782, 2.561, 13.07], [13.221, 6.851, 1.614], [11.128, 6.611, 4.174]], "S": [[8.177, 8.34, 1.688], [8.443, 1.417, 12.029], [3.803, 1.162, 11.15], [10.0, 8.473, 4.866], [4.172, 4.887, 0.708], [7.65, 2.495, 6.213], [3.717, 10.043, 1.421], [8.207, 3.941, 0.856], [6.448, 12.302, 7.222], [5.666, 9.157, 6.313], [0.466, 4.716, 0.895], [6.037, 5.307, 7.447], [2.857, 8.364, 8.161], [5.37, 6.174, 4.251], [3.431, 12.937, 4.869], [3.09, 11.177, 10.374], [10.944, 6.618, 1.872], [11.522, 10.742, 0.844], [9.825, 13.174, 5.369], [12.696, 5.237, 8.136], [0.809, 7.897, 4.731], [11.368, 2.871, 2.9]], "Se": [[4.459, 7.768, 11.701], [13.242, 7.841, 12.722], [9.691, 13.26, 1.526], [0.324, 1.505, 5.212], [6.827, 11.559, 12.976], [6.933, 11.212, 3.529], [2.954, 5.337, 9.828], [5.424, 2.408, 3.333], [11.793, 0.101, 11.566], [2.217, 1.964, 2.023], [8.042, 7.678, 11.795], [0.996, 2.736, 11.761], [2.615, 5.318, 6.166], [9.991, 11.65, 8.49], [1.586, 12.34, 0.413], [9.316, 8.421, 8.181], [11.497, 5.333, 11.575], [9.504, 3.88, 9.2], [0.887, 0.924, 8.547], [13.118, 9.929, 9.733], [9.327, 5.244, 4.957], [3.89, 2.318, 7.378], [6.347, 4.813, 10.834]]}}, "run_times": ["melt and quench on the learned potential PET-MAD-S 1.6 (with VASP's single points, to correct its pressure), 6 runs (99 to 101 atoms): 3,956 to 4,280 s each on 4 vCPUs (AMD EPYC, Intel Xeon).", "r²SCAN+rVV10 relaxation in VASP, 6 runs (99 to 101 atoms): 509 to 2,115 s each on 16 vCPUs (AMD EPYC, Intel Xeon).", "a step, with no result, 4 runs: 83 to 141 s each on 16 vCPUs (AMD EPYC, Intel Xeon).", "r²SCAN+rVV10 elastic constants in VASP, 6 runs (99 to 101 atoms): 745 to 1,544 s each on 16 vCPUs (AMD EPYC, Intel Xeon).", "HSE06 levels in VASP, 4 runs (99 to 101 atoms): 277 to 334 s each on 16 vCPUs (AMD EPYC).", "r²SCAN optical spectrum in VASP, 4 runs (99 to 101 atoms): 554 to 976 s each on 16 vCPUs (AMD EPYC)."]}